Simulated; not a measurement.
{"formula": "PbUTaS6", "space_group": "P-31c", "property": "orbital make-up of the electronic states", "method": {"name": "r²SCAN+rVV10, with Löwdin's projections of the states", "program": "our DFT code", "known_error": "In our tests on 61 crystals, our DFT code and VASP agreed within 0.05 eV on a centre and 1 point on a share nine times in ten, but another choice of orbitals often changes a share by 10 to 60% of itself, and typically moves a centre by 0.1 eV, or by 0.3 for an early metal's d and 0.7 for a metal's p."}, "notes": ["Our DFT code projects the states on free atoms' orbitals, made orthogonal by Löwdin's method, and our own script averages over energy, so counts and shares are approximate.", "A shell's centre is the mean energy of the middle 80% of its filled states, over all its element's atoms, and its marks are the means around their 10% and 90% points. Its count includes its share of the bonds, so a formally empty shell has one too.", "Energies are from the valence-band top, and states are counted down to −12 eV, or −17 for Pb 6s, Pb 6p, U 6d, Ta 5d and S 3p. A shell may have gaps between its marks, so its centre is a mean and needn't be a level. Weight in a distant band can pull a mark far out, and the centre too.", "In reality the 5f states of U are much changed by spin–orbit coupling and by correlation, which are left out, so their figures are only a rough guide.", "The shares of the highest filled and the lowest empty state are means over any states that are degenerate with them. Those within 0.3 eV can differ, since a flatter band nearby can outweigh that state.", "The rest of the states lies in shells that aren't named, such as most elements' outer s, or in no orbital, as between the atoms. Most metals' empty p shells aren't projected on, so their neighbours' counts and shares take in part of that weight.", "The d shell of U is wide enough to take in part of the neighbours' states, so its weight in the filled states can be too high.", "These states are calculated without spin–orbit coupling, which would split Pb 6p and Ta 5d, and could mix or swap the make-up of the band edges.", "The remaining notes are on the crystal's structure and ground state.", "A partly filled 5f shell has several states in r²SCAN, and a calculation can end in one that is up to 0.1 eV per atom above the lowest, with another gap and another ranking of the magnetic orders.", "The ground state's moments on uranium are the spins alone, without the orbital moments that spin–orbit coupling brings. The real moments on uranium, and their order, may be quite different, or they may vanish.", "r²SCAN puts the filled 5f levels of uranium too high and the empty ones too low, so the real gap may be much wider than r²SCAN's.", "The ground state's band edges weren't searched for again with spin–orbit coupling, so its gap with that may be too wide. The ground state's two gaps alone don't show whether spin–orbit coupling has inverted the bands.", "With spin–orbit coupling a gap in r²SCAN+rVV10 is usually too narrow, unless the bands are inverted, so it needn't be nearer the real one than the gap without.", "r²SCAN+rVV10 can choose the wrong magnetic order, or give one to a crystal that really has none."], "structure": {"cell": {"a": 6.563, "c": 12.145}, "sites": [["Pb", "2b", 0, 0, 0], ["U", "2c", "1/3", "2/3", 0.25], ["Ta", "2d", "2/3", "1/3", 0.25], ["S", "12i", 0.0187, 0.3809, 0.6317]], "relaxed_in": "r²SCAN+rVV10", "starting_structure": "a calculated one from the Alexandria database"}, "values": {"filled_shells": {"Pb 6s": {"electrons_per_atom": 1.9, "centre_eV": -7.39, "lower_mark_eV": -10.0, "upper_mark_eV": -1.8}, "Pb 6p": {"electrons_per_atom": 1.4, "centre_eV": null, "lower_mark_eV": null, "upper_mark_eV": -2.0}, "U 6d": {"electrons_per_atom": 2.6, "centre_eV": null, "lower_mark_eV": null, "upper_mark_eV": -1.8}, "U 5f": {"electrons_per_atom": 2.8, "centre_eV": -1.32, "lower_mark_eV": -2.9, "upper_mark_eV": -0.5}, "Ta 5d": {"electrons_per_atom": 3.5, "centre_eV": null, "lower_mark_eV": null, "upper_mark_eV": -2.4}, "S 3p": {"electrons_per_atom": 4.5, "centre_eV": -2.84, "lower_mark_eV": -4.7, "upper_mark_eV": -1.2}}, "shares_within_0.3_eV_of_the_valence_band_top_percent": {"S 3p": 55, "U 5f": 29, "Pb 6s": 11, "Pb 6p": 1, "Ta 5d": 1, "the rest": 3}, "shares_within_0.3_eV_of_the_conduction_band_bottom_percent": {"U 5f": 50, "Ta 5d": 26, "S 3p": 12, "Pb 6p": 5, "U 6d": 3, "the rest": 3}, "shares_of_the_highest_filled_state_percent": {"S 3p": 61, "U 5f": 23, "Pb 6s": 12, "the rest": 2}, "shares_of_the_lowest_empty_state_percent": {"U 5f": 51, "Ta 5d": 27, "S 3p": 10, "Pb 6p": 5, "U 6d": 4, "the rest": 3}}, "ground_state": {"method": "r²SCAN+rVV10", "program": "our DFT code", "energy_above_hull_meV_per_atom": 51, "magnetic_order": "antiferromagnetic"}, "notes_on_the_results": {"notes": ["Part of Pb 6p lies far down, among the s bands, which pull its lower mark down to −12.6 eV, and can pull its centre too, which comes out at −4.91 eV, so neither is given as a value.", "Part of U 6d lies far down, among the s bands, which pull its lower mark down to −12.9 eV, and can pull its centre too, which comes out at −5.27 eV, so neither is given as a value.", "Part of Ta 5d lies far down, among the s bands, which pull its lower mark down to −10.5 eV, and can pull its centre too, which comes out at −4.27 eV, so neither is given as a value."]}, "run_times": {"this_property": ["Our DFT code, r²SCAN+rVV10 single point with density of states (36 atoms, 45 k-points, 225-point k-mesh for the density of states, spin-polarised): 7.4 min on 16 vCPUs (Intel Xeon)."]}}